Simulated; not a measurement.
{"formula": "InAlSnF6", "space_group": "Cm", "property": "Raman spectrum", "method": {"name": "harmonic modes at Γ, from force constants by displacements in r²SCAN+rVV10, and Born charges and Raman tensors by perturbation theory in r²SCAN, with Placzek's formula for a powder's areas at 532 nm and 300 K, off resonance", "program": "The DFT code, with our own scripts for the modes, their symmetries and their areas", "known_error": "In our tests on 40 insulators, half of 110 measured Raman lines were met within 1.4%, and nine in ten within 7%; the line of largest area was the one that is measured strongest in 8 of 10 crystals (whose spectra we took from memory), and no efficiency was set against a measured one."}, "notes": ["Strongest means of largest area. Widths aren't calculated, and a narrow line may stand taller.", "Only a few kinds of bond are examined in naming a mode's motion, so it may also stretch others.", "Stability away from Γ wasn't calculated.", "The values leave out spin–orbit coupling.", "The remaining notes are on the crystal's structure and ground state.", "The gap of a halide in r²SCAN+rVV10 is typically 25 to 35% too narrow, by our tests."], "structure": {"cell": {"a": 9.117, "b": 6.019, "c": 4.92, "beta": 90.42}, "sites": [["In", "2a", 0, 0, 0], ["Al", "2a", 0.3351, 0, 0.4335], ["Sn", "2a", 0.6603, 0, 0.5322], ["F", "2a", 0.2013, 0, 0.6907], ["F", "2a", 0.4958, 0, 0.2008], ["F", "4b", 0.2395, 0.2162, 0.2507], ["F", "4b", 0.4477, 0.2078, 0.6101]], "relaxed_in": "r²SCAN+rVV10", "starting_structure": "a calculated one from the Alexandria database"}, "values": {"lines_allowed_by_symmetry": 24, "strongest_line_cm-1": 65, "strongest_line_percent_of_area": 27, "strongest_line_efficiency_1e-9_per_cm_per_sr": 82, "total_efficiency_1e-9_per_cm_per_sr": 300, "lines": [{"frequency_cm-1": 61, "symmetry": "A″", "area_percent_of_strongest": 13, "kinetic_energy_and_motion": "F 57%, Sn 25%, In 18%; turns AlF₆ groups"}, {"frequency_cm-1": 64, "symmetry": "A″", "area_percent_of_strongest": 43, "kinetic_energy_and_motion": "F 48%, In 46%"}, {"frequency_cm-1": 65, "symmetry": "A′", "area_percent_of_strongest": 100, "kinetic_energy_and_motion": "In 66%, F 16%"}, {"frequency_cm-1": 90, "symmetry": "A′", "area_percent_of_strongest": 22, "kinetic_energy_and_motion": "Sn 51%, In 42%"}, {"frequency_cm-1": 112, "symmetry": "A′", "area_percent_of_strongest": 5, "kinetic_energy_and_motion": "F 63%, Sn 15%"}, {"frequency_cm-1": 118, "symmetry": "A′", "area_percent_of_strongest": 6, "kinetic_energy_and_motion": "F 79%, In 16%"}, {"frequency_cm-1": 124, "symmetry": "A″", "area_percent_of_strongest": 8, "kinetic_energy_and_motion": "F 65%, Sn 31%"}, {"frequency_cm-1": 136, "symmetry": "A″", "area_percent_of_strongest": 6, "kinetic_energy_and_motion": "F 90%; turns AlF₆ groups"}, {"frequency_cm-1": 179, "symmetry": "A′", "area_percent_of_strongest": 22, "kinetic_energy_and_motion": "F 51%, Sn 45%"}, {"frequency_cm-1": 218, "symmetry": "A″", "area_percent_of_strongest": 7, "kinetic_energy_and_motion": "F 98%; bends AlF₆ groups"}, {"frequency_cm-1": 244, "symmetry": "A″", "area_percent_of_strongest": 4, "kinetic_energy_and_motion": "F 99%; bends AlF₆ groups"}, {"frequency_cm-1": 259, "symmetry": "A′", "area_percent_of_strongest": 16, "kinetic_energy_and_motion": "F 99%; bends AlF₆ groups"}, {"frequency_cm-1": 279, "symmetry": "A′", "area_percent_of_strongest": 7, "kinetic_energy_and_motion": "F 99%; bends AlF₆ groups"}, {"frequency_cm-1": 292, "symmetry": "A″", "area_percent_of_strongest": 3, "kinetic_energy_and_motion": "F 98%; bends AlF₆ groups"}, {"frequency_cm-1": 310, "symmetry": "A′", "area_percent_of_strongest": 23, "kinetic_energy_and_motion": "F 92%; bends AlF₆ groups"}, {"frequency_cm-1": 357, "symmetry": "A″", "area_percent_of_strongest": 3, "kinetic_energy_and_motion": "F 78%, Al 22%; bends AlF₆ groups"}, {"frequency_cm-1": 359, "symmetry": "A′", "area_percent_of_strongest": 5, "kinetic_energy_and_motion": "F 93%; bends AlF₆ groups"}, {"frequency_cm-1": 380, "symmetry": "A′", "area_percent_of_strongest": 12, "kinetic_energy_and_motion": "F 74%, Al 22%; bends AlF₆ groups"}, {"frequency_cm-1": 382, "symmetry": "A″", "area_percent_of_strongest": "<1", "kinetic_energy_and_motion": "F 97%; stretches Al–F antisymmetrically"}, {"frequency_cm-1": 408, "symmetry": "A′", "area_percent_of_strongest": 22, "kinetic_energy_and_motion": "F 83%, Al 16%; bends AlF₆ groups"}, {"frequency_cm-1": 527, "symmetry": "A′", "area_percent_of_strongest": 27, "kinetic_energy_and_motion": "F 93%; stretches Al–F"}, {"frequency_cm-1": 558, "symmetry": "A′", "area_percent_of_strongest": 3, "kinetic_energy_and_motion": "Al 57%, F 43%; stretches Al–F antisymmetrically"}, {"frequency_cm-1": 560, "symmetry": "A″", "area_percent_of_strongest": 3, "kinetic_energy_and_motion": "Al 60%, F 40%; stretches Al–F antisymmetrically"}, {"frequency_cm-1": 604, "symmetry": "A′", "area_percent_of_strongest": 2, "kinetic_energy_and_motion": "Al 50%, F 50%; stretches Al–F antisymmetrically"}], "optical_modes_by_where_symmetry_allows_them": {"Raman and infrared": "14A′ + 10A″"}, "mean_electronic_permittivity": 3.08}, "ground_state": {"method": "r²SCAN+rVV10", "program": "dft", "energy_above_hull_meV_per_atom": 93, "magnetic_order": "none"}, "notes_on_the_results": {"notes": ["A spectrum might not resolve the strongest and the line at 63.8 cm⁻¹. As one line, they would have an efficiency of 118 × 10⁻⁹ per cm and steradian, but only vibrations that symmetry makes equal count as one line here.", "In the vibration at 65 cm⁻¹, with the largest move of an atom taken as 0.1 Å, the first-order changes of length include −0.03 to +0.03 Å for Sn–F (2.21 to 2.34 Å long, and changing most at 2.32).", "For the three strongest lines, the sites with at least 15% of the kinetic energy are: In (66%) in the A′ line at 65 cm⁻¹; In (46%), F1 (20%) and F4 (17%) in the A″ line at 64 cm⁻¹; F4 (34%), F2 (29%) and F3 (27%) in the A′ line at 527 cm⁻¹. An element's sites are numbered in the structure's order.", "Polar modes are given at their transverse frequencies, with only the Raman area that is scattered within about 15 cm⁻¹ of those. Their longitudinal and oblique waves scatter at other frequencies, up to 672 cm⁻¹, and are left out of the lines, the total and the shares.", "The remaining notes are on the crystal's structure and ground state.", "The crystal's relaxation began in space group P1 with 9 atoms in the primitive cell, and ended within 0.03 Å of the higher symmetry of space group Cm."]}, "run_times": {"this_property": ["r²SCAN+rVV10 finite-difference Γ-point phonons with their ground state (9 atoms, 80 k-points): 57 s on 16 vCPUs (AMD EPYC).", "r²SCAN DFPT permittivity and Born charges with their ground state (9 atoms, 80 k-points, further k-points of its own for the field's response): 12 s on 16 vCPUs (AMD EPYC).", "r²SCAN DFPT Raman tensors and χ⁽²⁾ with their ground state (9 atoms, 36 k-points, 6×6×6 k-mesh for the field's response in a reduced basis): 15 min on 16 vCPUs (Intel Xeon).", "Together these used 4.3 vCPU-hours."]}}